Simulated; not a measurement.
{"formula": "C10H4Cl2N4S4", "space_group": "P2_1/c", "property": "electric field gradients and quadrupole couplings", "method": {"name": "r²SCAN+rVV10", "program": "dft", "known_error": "In our tests on 74 crystals, 83 quadrupole couplings of various elements lay typically 10% from the measured ones, and within 25% four times in five, though small ones can be far off."}, "notes": ["The gradients are for atoms at rest. Vzz is the tensor's principal value of largest size. A coupling is the size of eQVzz/h, for the isotope's tabulated quadrupole moment Q (Stone, IAEA, INDC(NDS)-0833, 2021). A site's number counts its element's sites in the structure's order.", "Our tests had no ²H, and no ¹⁴N in a molecule. Where water or a CH₃, NH₃ or NH₄ group turns, a measured coupling is an average, and can be far smaller."], "caution": "Some of these results are doubtful; see the notes after them.", "values": {"sites": {"C1": {"Vzz_1e21_V_per_m2": -2.57, "asymmetry": 0.52}, "C2": {"Vzz_1e21_V_per_m2": -2.13, "asymmetry": 0.4}, "C3": {"Vzz_1e21_V_per_m2": -1.81, "asymmetry": 0.92}, "C4": {"Vzz_1e21_V_per_m2": 2.58, "asymmetry": 0.15}, "C5": {"Vzz_1e21_V_per_m2": 2.93, "asymmetry": 0.15}, "H1": {"Vzz_1e21_V_per_m2": 2.83, "asymmetry": 0.06, "isotope": "2H", "quadrupole_coupling_size_MHz": 0.195, "highest_NQR_line_MHz": 0.149}, "H2": {"Vzz_1e21_V_per_m2": 2.87, "asymmetry": 0.08, "isotope": "2H", "quadrupole_coupling_size_MHz": 0.198, "highest_NQR_line_MHz": 0.152}, "N1": {"Vzz_1e21_V_per_m2": -7.52, "asymmetry": 0.17, "isotope": "14N", "quadrupole_coupling_size_MHz": 3.71, "highest_NQR_line_MHz": 2.95}, "N2": {"Vzz_1e21_V_per_m2": -7.45, "asymmetry": 0.27, "isotope": "14N", "quadrupole_coupling_size_MHz": 3.68, "highest_NQR_line_MHz": 3.01}, "S1": {"Vzz_1e21_V_per_m2": -27.8, "asymmetry": 0.82, "isotope": "33S", "quadrupole_coupling_size_MHz": 46.7, "highest_NQR_line_MHz": 25.8}, "S2": {"Vzz_1e21_V_per_m2": -20.8, "asymmetry": 0.83, "isotope": "33S", "quadrupole_coupling_size_MHz": 34.9, "highest_NQR_line_MHz": 19.4}, "Cl": {"Vzz_1e21_V_per_m2": 36.6, "asymmetry": 0.18, "Vzz_axis": "towards a neighbouring C", "isotope": "35Cl", "quadrupole_coupling_size_MHz": 72.4, "highest_NQR_line_MHz": 36.4}}}, "structure": {"cell": {"a": 3.789, "b": 23.958, "c": 8.111, "beta": 116.87}, "sites": [["C", "4e", 0.0085, 0.038, 0.1342], ["C", "4e", 0.048, 0.6241, 0.2369], ["C", "4e", 0.0657, 0.6555, 0.0861], ["C", "4e", 0.2237, 0.5485, 0.5552], ["C", "4e", 0.2322, 0.5113, 0.687], ["H", "4e", 0.4183, 0.5191, 0.8328], ["H", "4e", 0.4149, 0.5848, 0.5994], ["N", "4e", 0.0104, 0.0715, 0.2729], ["N", "4e", 0.0879, 0.709, 0.0874], ["S", "4e", 0.1035, 0.7416, 0.2681], ["S", "4e", 0.0912, 0.6714, 0.4164], ["Cl", "4e", 0.0511, 0.6187, 0.9019]], "relaxed_in": "r²SCAN+rVV10", "starting_structure": "a measured one from the Crystallography Open Database"}, "ground_state": {"method": "r²SCAN+rVV10", "program": "dft", "energy_above_hull_meV_per_atom": 327, "magnetic_order": "none"}, "notes_on_the_results": {"notes": ["By Löwdin's projections, Cl's p orbital along the axis of Vzz holds 1.24 electrons, and the two across it 1.92 each on average. These counts move charge from anions to cations, so they compare only between sites with like neighbours, and to about 0.03 electron. In our tests such counts followed large changes of a gradient, but not always those of about 10%.", "Where the asymmetry is near 1, Vzz's sign and axis say little.", "The remaining notes are on the crystal's structure and ground state.", "Its volume ends 5% smaller than in the measured structure from which it began. The calculation leaves out thermal and zero-point expansion.", "In our tests on crystals of molecules, so narrow a gap in r²SCAN+rVV10 was typically 25 to 40% narrower than HSE06's, which may itself be too narrow."]}, "run_times": {"this_property": ["r²SCAN+rVV10 single point with electric field gradients (48 atoms, 60 k-points): 28 s on 16 vCPUs (Intel Xeon).", "r²SCAN+rVV10 single point (48 atoms, 60 k-points): 50 s on 16 vCPUs (Intel Xeon).", "Together these used 21 vCPU-minutes."]}}